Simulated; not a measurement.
{"material": "amorphous B₀.₈Ge₀.₂O₁.₆ on Si", "family": "amorphous insulators on silicon, germanium and other cubic channels", "design": {"channel": "Si", "host": "B", "guest": "Ge", "share": 0.2, "nitrogen": 0}, "what": "one periodic stack of amorphous B₀.₈Ge₀.₂O₁.₆ and Si(001), with two interfaces", "formula": "B44Ge11O104Si88", "method": "A stack is periodic, with two abrupt interfaces on Si(001), and has no native oxide, interlayer, hydrogen or fixed charge. The insulator has just enough extra anions to take the electrons of the faces' cut bonds. The insulator was melted and quenched between the faces by the learned potential PET-MAD, with every mass set to 25 u, under restraints that keep the channel whole, its back bonds free of anions, the anions apart and the film unpolarised. Then r²SCAN relaxed it for up to about eight steps at one k-point, with the channel's inner planes held, and lined up the two sides by the potentials at their atoms. The insulator's edges are medians over 6 cells of the glass alone, which PET-MAD quenched and r²SCAN relaxed. They are from PBE0 with 1/ε∞ of exact exchange, in one snapshot of PET-MAD's zero-point and 300 K vibrations. The channel's edges are HSE06's at r²SCAN's lattice, with the valence edge raised as spin–orbit coupling raises r²SCAN's. The code is our DFT code, but for the channel's lattice and spin–orbit shift and the glass's ε∞, which are VASP's.", "check_against_measurements": {"summary": "This method failed its check, against internal photoemission from one group on 12 channels and photoemission from seven groups on silicon. Between channels, a change in the insulator's conduction edge over the channel's valence edge was 0.68 eV off (root mean square), where 0.5 was allowed and predicting no change gives 0.70. A change of insulator was 0.69 eV off for electrons, against 0.64, and 0.87 for holes, against 0.92. Without silica, both were about twice as far off as predicting no change. Against internal photoemission, the conduction edges of insulators other than silica lay 0.5 eV too low on silicon, on average, and 0.5 eV too high on germanium. Barriers for holes were 0.7 eV too high on average, and Al₂O₃'s and HfO₂'s on silicon 0.9 to 2.3 eV too high. Nine of the alloy channels weren't compared, SiGe among them. The channel's gap, which the barrier for electrons subtracts, is unchecked, as are the density, the permittivity and the bonds.", "properties": {}}, "caveats": ["The potential feels no long-range field, and it sets where the ions near the interface end up, and so the interface's dipole. Melting eight pairs again in r²SCAN moved their mean barriers by up to 0.7 eV, and the standard errors leave that out.", "A stack has a gap if r²SCAN gives it over 0.3 eV at its one k-point. The others are averaged in, and the mean is unsound if they are the majority.", "By our own rule, a cell is partly crystallised if its cations' strongest Bragg peak is over half a perfect crystal's. Glassy ones have 0.15 to 0.4 of it, and some lie between.", "The hybrid's gaps of these glasses can miss those of real films by about 2 eV either way. Silica's is 9.9 eV against a measured 8.9 (Afanas'ev and Stesmans, 2000)."], "this_stack": {"electron_barrier_ev": 3.529, "hole_barrier_ev": 4.8, "r2scan_gap_at_one_k_point_ev": 0.622}, "mean_of_all_stacks": {"electron_barrier_ev": null, "hole_barrier_ev": null, "percent_with_a_gap": 40.0}, "partly_crystallised": false, "strongest_bragg_peak_of_the_cations": 0.146, "mean_atom_of_the_channel_faces": {"bonds_to_insulator_anions": 2.125, "bonds_to_insulator_cations": 0.0, "bonds_along_the_face": 0.0, "share_with_under_four_bonds": 0.0}, "largest_force_left_ev_angstrom": 0.22, "quench_ps": 13.8, "structure_from_learned_potential": {"lattice_angstrom": [[10.88, 0.0, 0.0], [0.0, 10.88, 0.0], [0.0, 0.0, 35.024]], "sites_fractional": [["Si", 0.9892, 0.9796, 0.385], ["Si", 0.314, 0.2296, 0.4067], ["Si", 0.0206, 0.5128, 0.3932], ["Si", 0.2222, 0.7221, 0.3886], ["Si", 0.5388, 0.0227, 0.3872], ["Si", 0.732, 0.2393, 0.3873], ["Si", 0.4741, 0.4671, 0.389], ["Si", 0.7938, 0.7694, 0.3888], ["Si", 0.1076, 0.3932, 0.3452], ["Si", 0.3807, 0.1223, 0.351], ["Si", 0.1249, 0.8659, 0.3478], ["Si", 0.3734, 0.6199, 0.3521], ["Si", 0.6191, 0.3715, 0.3484], ["Si", 0.8735, 0.1247, 0.3502], ["Si", 0.638, 0.8704, 0.3516], ["Si", 0.8853, 0.6191, 0.3496], ["Si", 0.998, 0.2477, 0.311], ["Si", 0.2513, 0.999, 0.3121], ["Si", 0.9994, 0.7465, 0.3091], ["Si", 0.2523, 0.5013, 0.3104], ["Si", 0.4965, 0.2483, 0.3099], ["Si", 0.7511, 0.9998, 0.3105], ["Si", 0.5011, 0.7492, 0.3135], ["Si", 0.749, 0.4998, 0.3119], ["Si", 0.125, 0.125, 0.2718], ["Si", 0.375, 0.375, 0.2718], ["Si", 0.125, 0.625, 0.2718], ["Si", 0.375, 0.875, 0.2718], ["Si", 0.625, 0.125, 0.2718], ["Si", 0.875, 0.375, 0.2718], ["Si", 0.625, 0.625, 0.2718], ["Si", 0.875, 0.875, 0.2718], ["Si", 0.0, 0.0, 0.233], ["Si", 0.25, 0.25, 0.233], ["Si", 0.0, 0.5, 0.233], ["Si", 0.25, 0.75, 0.233], ["Si", 0.5, 0.0, 0.233], ["Si", 0.75, 0.25, 0.233], ["Si", 0.5, 0.5, 0.233], ["Si", 0.75, 0.75, 0.233], ["Si", 0.125, 0.375, 0.1941], ["Si", 0.375, 0.125, 0.1941], ["Si", 0.125, 0.875, 0.1941], ["Si", 0.375, 0.625, 0.1941], ["Si", 0.625, 0.375, 0.1941], ["Si", 0.875, 0.125, 0.1941], ["Si", 0.625, 0.875, 0.1941], ["Si", 0.875, 0.625, 0.1941], ["Si", 0.0, 0.25, 0.1553], ["Si", 0.25, 0.0, 0.1553], ["Si", 0.0, 0.75, 0.1553], ["Si", 0.25, 0.5, 0.1553], ["Si", 0.5, 0.25, 0.1553], ["Si", 0.75, 0.0, 0.1553], ["Si", 0.5, 0.75, 0.1553], ["Si", 0.75, 0.5, 0.1553], ["Si", 0.125, 0.125, 0.1165], ["Si", 0.375, 0.375, 0.1165], ["Si", 0.125, 0.625, 0.1165], ["Si", 0.375, 0.875, 0.1165], ["Si", 0.625, 0.125, 0.1165], ["Si", 0.875, 0.375, 0.1165], ["Si", 0.625, 0.625, 0.1165], ["Si", 0.875, 0.875, 0.1165], ["Si", 0.9947, 0.0037, 0.08], ["Si", 0.2467, 0.2532, 0.0769], ["Si", 0.9994, 0.4991, 0.0764], ["Si", 0.2487, 0.7489, 0.0773], ["Si", 0.501, 0.0014, 0.0752], ["Si", 0.7473, 0.2515, 0.077], ["Si", 0.4933, 0.5058, 0.0781], ["Si", 0.7463, 0.7544, 0.0781], ["Si", 0.122, 0.3752, 0.0357], ["Si", 0.372, 0.1294, 0.0377], ["Si", 0.1279, 0.8876, 0.0448], ["Si", 0.3696, 0.628, 0.0367], ["Si", 0.6137, 0.3754, 0.0408], ["Si", 0.8772, 0.1267, 0.0398], ["Si", 0.6285, 0.8761, 0.0355], ["Si", 0.8688, 0.6266, 0.041], ["Si", 0.0165, 0.2243, 0.9981], ["Si", 0.2227, 0.0202, 0.0027], ["Si", 0.9417, 0.733, 0.9864], ["Si", 0.2645, 0.4835, 0.9968], ["Si", 0.4742, 0.2793, 0.9995], ["Si", 0.7932, 0.9729, 0.001], ["Si", 0.5145, 0.7328, 0.9978], ["Si", 0.7143, 0.5218, 0.0048], ["O", 0.9613, 0.2203, 0.4349], ["O", 0.8905, 0.1936, 0.7676], ["Ge", 0.1388, 0.2464, 0.8635], ["B", 0.2572, 0.6959, 0.6814], ["O", 0.0835, 0.616, 0.9072], ["O", 0.836, 0.3146, 0.9054], ["O", 0.2207, 0.9283, 0.8293], ["O", 0.0431, 0.1663, 0.5693], ["B", 0.57, 0.5099, 0.4638], ["O", 0.8675, 0.0556, 0.5842], ["O", 0.2515, 0.1325, 0.6757], ["O", 0.1507, 0.5573, 0.5683], ["O", 0.5692, 0.7185, 0.5338], ["O", 0.055, 0.2772, 0.9045], ["B", 0.6655, 0.4517, 0.6947], ["O", 0.5378, 0.5261, 0.4263], ["B", 0.8832, 0.9073, 0.7919], ["B", 0.5988, 0.8113, 0.5093], ["O", 0.0451, 0.0287, 0.8781], ["B", 0.7485, 0.0548, 0.9216], ["O", 0.9078, 0.8763, 0.9939], ["O", 0.141, 0.6979, 0.6673], ["B", 0.9251, 0.2878, 0.5106], ["B", 0.2509, 0.8527, 0.4579], ["B", 0.2995, 0.164, 0.6396], ["O", 0.5932, 0.3703, 0.7152], ["O", 0.2774, 0.9387, 0.9692], ["O", 0.8664, 0.3445, 0.4821], ["B", 0.5151, 0.1727, 0.5522], ["O", 0.1631, 0.8066, 0.4813], ["O", 0.9941, 0.503, 0.9569], ["O", 0.5156, 0.2962, 0.5545], ["O", 0.8046, 0.976, 0.8131], ["O", 0.1137, 0.4871, 0.8053], ["B", 0.8775, 0.5422, 0.9569], ["B", 0.3435, 0.2122, 0.6861], ["O", 0.9972, 0.9559, 0.7851], ["B", 0.0477, 0.7018, 0.694], ["O", 0.2347, 0.2182, 0.5429], ["O", 0.3555, 0.6592, 0.6594], ["B", 0.4935, 0.9446, 0.8172], ["O", 0.3161, 0.5465, 0.8235], ["B", 0.0828, 0.4539, 0.7694], ["O", 0.7826, 0.4652, 0.9675], ["O", 0.1232, 0.122, 0.9882], ["O", 0.2816, 0.7944, 0.4246], ["O", 0.0854, 0.21, 0.8175], ["O", 0.7535, 0.6888, 0.4254], ["O", 0.6092, 0.6192, 0.9907], ["Ge", 0.4445, 0.423, 0.726], ["O", 0.9344, 0.8425, 0.8933], ["B", 0.0522, 0.6324, 0.561], ["O", 0.7356, 0.9247, 0.5484], ["O", 0.6537, 0.7667, 0.791], ["O", 0.7631, 0.0259, 0.9595], ["Ge", 0.4924, 0.4414, 0.5374], ["O", 0.0789, 0.7062, 0.9723], ["O", 0.053, 0.2954, 0.5146], ["O", 0.1867, 0.8516, 0.9062], ["O", 0.3724, 0.3661, 0.4036], ["Ge", 0.0733, 0.7579, 0.8868], ["Ge", 0.4048, 0.919, 0.9392], ["O", 0.7535, 0.6264, 0.7493], ["O", 0.2529, 0.1414, 0.8767], ["Ge", 0.2357, 0.2433, 0.7599], ["B", 0.6982, 0.6864, 0.46], ["Ge", 0.8697, 0.5566, 0.7221], ["O", 0.5375, 0.7544, 0.7081], ["O", 0.2113, 0.5363, 0.9579], ["B", 0.1848, 0.7555, 0.7445], ["B", 0.8287, 0.9418, 0.5741], ["O", 0.1684, 0.2491, 0.415], ["O", 0.1598, 0.3797, 0.7478], ["O", 0.3466, 0.4831, 0.5535], ["B", 0.92, 0.1477, 0.5635], ["O", 0.9515, 0.6331, 0.5835], ["B", 0.5335, 0.7375, 0.7971], ["B", 0.6415, 0.6411, 0.5554], ["O", 0.7897, 0.4409, 0.6981], ["O", 0.3981, 0.2429, 0.6519], ["O", 0.4654, 0.9756, 0.7066], ["Ge", 0.2177, 0.9819, 0.877], ["B", 0.2527, 0.5593, 0.545], ["B", 0.8587, 0.7189, 0.5812], ["O", 0.939, 0.2541, 0.9604], ["O", 0.8911, 0.8773, 0.4021], ["O", 0.0684, 0.7502, 0.7296], ["O", 0.5003, 0.4391, 0.4873], ["O", 0.4967, 0.6196, 0.7913], ["O", 0.622, 0.1117, 0.546], ["B", 0.1094, 0.2294, 0.5426], ["O", 0.3252, 0.2323, 0.7999], ["B", 0.0948, 0.5914, 0.9475], ["B", 0.3844, 0.0265, 0.4457], ["O", 0.4092, 0.4332, 0.774], ["B", 0.8959, 0.3371, 0.4424], ["O", 0.9664, 0.4468, 0.4296], ["O", 0.2112, 0.784, 0.7802], ["B", 0.9427, 0.9679, 0.8889], ["Ge", 0.7961, 0.3112, 0.7898], ["B", 0.2144, 0.4703, 0.8287], ["B", 0.1584, 0.7173, 0.508], ["B", 0.5614, 0.1269, 0.9439], ["O", 0.2806, 0.7207, 0.7196], ["B", 0.7557, 0.7276, 0.7725], ["O", 0.3848, 0.9555, 0.8922], ["O", 0.0981, 0.7448, 0.8369], ["O", 0.0769, 0.0494, 0.4164], ["O", 0.7814, 0.3291, 0.4199], ["O", 0.5014, 0.0308, 0.9604], ["B", 0.4956, 0.8676, 0.7073], ["Ge", 0.0193, 0.1147, 0.7827], ["B", 0.4153, 0.1616, 0.8158], ["O", 0.1426, 0.1204, 0.749], ["B", 0.9452, 0.2843, 0.9219], ["O", 0.4121, 0.1064, 0.5605], ["B", 0.6358, 0.9924, 0.5368], ["O", 0.216, 0.3874, 0.8569], ["Ge", 0.477, 0.6136, 0.6895], ["O", 0.4741, 0.9666, 0.4257], ["O", 0.8341, 0.0359, 0.8945], ["O", 0.3724, 0.3819, 0.9873], ["B", 0.068, 0.1759, 0.4234], ["O", 0.3584, 0.2698, 0.7213], ["O", 0.639, 0.1112, 0.913], ["O", 0.8603, 0.2165, 0.5366], ["O", 0.9387, 0.6462, 0.6866], ["O", 0.469, 0.7809, 0.956], ["O", 0.3024, 0.9627, 0.4673], ["O", 0.6885, 0.1531, 0.8231], ["O", 0.3715, 0.1519, 0.4421], ["O", 0.5486, 0.2391, 0.9609], ["O", 0.8695, 0.3263, 0.8379], ["O", 0.7431, 0.682, 0.5735], ["O", 0.5541, 0.9286, 0.5148], ["O", 0.6663, 0.321, 0.8645], ["B", 0.405, 0.5371, 0.797], ["O", 0.2567, 0.1358, 0.6057], ["O", 0.8862, 0.84, 0.5885], ["O", 0.6018, 0.9574, 0.8367], ["B", 0.3009, 0.1554, 0.5692], ["O", 0.605, 0.5236, 0.5617], ["O", 0.2567, 0.64, 0.5144], ["B", 0.6978, 0.0264, 0.8245], ["O", 0.6672, 0.577, 0.477], ["O", 0.0542, 0.7084, 0.5295], ["B", 0.6106, 0.2299, 0.845], ["O", 0.6689, 0.7945, 0.4771], ["O", 0.1217, 0.6198, 0.4038], ["O", 0.9743, 0.4933, 0.7542], ["O", 0.4876, 0.2223, 0.8417], ["B", 0.173, 0.8209, 0.8161], ["O", 0.861, 0.7943, 0.7768], ["O", 0.6359, 0.1296, 0.401], ["O", 0.4285, 0.0433, 0.8042], ["O", 0.8499, 0.6682, 0.955], ["O", 0.6152, 0.5469, 0.6732], ["B", 0.7949, 0.3214, 0.8686], ["O", 0.4549, 0.8289, 0.8071]]}, "structure_after_r2scan": {"lattice_angstrom": [[10.88, 0.0, 0.0], [0.0, 10.88, 0.0], [0.0, 0.0, 35.024]], "sites_fractional": [["Si", 0.9879, 0.9811, 0.384], ["Si", 0.3119, 0.2339, 0.4028], ["Si", 0.018, 0.5161, 0.392], ["Si", 0.2196, 0.7241, 0.3887], ["Si", 0.5354, 0.0275, 0.3863], ["Si", 0.7291, 0.2407, 0.3871], ["Si", 0.4736, 0.4726, 0.3885], ["Si", 0.788, 0.7779, 0.3891], ["Si", 0.1092, 0.3902, 0.3462], ["Si", 0.3807, 0.1252, 0.3487], ["Si", 0.1242, 0.867, 0.3478], ["Si", 0.3717, 0.6234, 0.3523], ["Si", 0.619, 0.3756, 0.3489], ["Si", 0.8713, 0.1266, 0.3503], ["Si", 0.6344, 0.8741, 0.3509], ["Si", 0.8794, 0.6236, 0.3504], ["Si", 0.9978, 0.2469, 0.311], ["Si", 0.2504, 0.9986, 0.3115], ["Si", 0.9985, 0.7462, 0.3094], ["Si", 0.2529, 0.5009, 0.3108], ["Si", 0.4995, 0.2516, 0.3094], ["Si", 0.7514, 0.0011, 0.3102], ["Si", 0.5003, 0.7495, 0.3128], ["Si", 0.7491, 0.5008, 0.3118], ["Si", 0.125, 0.125, 0.2718], ["Si", 0.375, 0.375, 0.2718], ["Si", 0.125, 0.625, 0.2718], ["Si", 0.375, 0.875, 0.2718], ["Si", 0.625, 0.125, 0.2718], ["Si", 0.875, 0.375, 0.2718], ["Si", 0.625, 0.625, 0.2718], ["Si", 0.875, 0.875, 0.2718], ["Si", 0.0, 0.0, 0.233], ["Si", 0.25, 0.25, 0.233], ["Si", 0.0, 0.5, 0.233], ["Si", 0.25, 0.75, 0.233], ["Si", 0.5, 0.0, 0.233], ["Si", 0.75, 0.25, 0.233], ["Si", 0.5, 0.5, 0.233], ["Si", 0.75, 0.75, 0.233], ["Si", 0.125, 0.375, 0.1941], ["Si", 0.375, 0.125, 0.1941], ["Si", 0.125, 0.875, 0.1941], ["Si", 0.375, 0.625, 0.1941], ["Si", 0.625, 0.375, 0.1941], ["Si", 0.875, 0.125, 0.1941], ["Si", 0.625, 0.875, 0.1941], ["Si", 0.875, 0.625, 0.1941], ["Si", 0.0, 0.25, 0.1553], ["Si", 0.25, 0.0, 0.1553], ["Si", 0.0, 0.75, 0.1553], ["Si", 0.25, 0.5, 0.1553], ["Si", 0.5, 0.25, 0.1553], ["Si", 0.75, 0.0, 0.1553], ["Si", 0.5, 0.75, 0.1553], ["Si", 0.75, 0.5, 0.1553], ["Si", 0.125, 0.125, 0.1165], ["Si", 0.375, 0.375, 0.1165], ["Si", 0.125, 0.625, 0.1165], ["Si", 0.375, 0.875, 0.1165], ["Si", 0.625, 0.125, 0.1165], ["Si", 0.875, 0.375, 0.1165], ["Si", 0.625, 0.625, 0.1165], ["Si", 0.875, 0.875, 0.1165], ["Si", 0.9952, 0.0033, 0.0793], ["Si", 0.248, 0.2531, 0.0774], ["Si", 0.0017, 0.4969, 0.0771], ["Si", 0.2504, 0.7456, 0.0771], ["Si", 0.5044, 0.9993, 0.0754], ["Si", 0.7483, 0.2501, 0.0774], ["Si", 0.4965, 0.5029, 0.0782], ["Si", 0.7491, 0.7519, 0.0782], ["Si", 0.1262, 0.3772, 0.0361], ["Si", 0.3762, 0.1301, 0.0391], ["Si", 0.1374, 0.8929, 0.0445], ["Si", 0.373, 0.625, 0.0373], ["Si", 0.6182, 0.3735, 0.0403], ["Si", 0.8781, 0.1287, 0.0393], ["Si", 0.6345, 0.8758, 0.0354], ["Si", 0.8709, 0.6213, 0.0419], ["Si", 0.0229, 0.2262, 0.0002], ["Si", 0.2314, 0.0265, 0.0015], ["Si", 0.9486, 0.731, 0.9896], ["Si", 0.2685, 0.4842, 0.9971], ["Si", 0.4745, 0.2802, 0.0004], ["Si", 0.8026, 0.969, 0.0013], ["Si", 0.5215, 0.7274, 0.0007], ["Si", 0.7206, 0.5184, 0.0046], ["O", 0.9618, 0.2242, 0.4309], ["O", 0.9226, 0.1607, 0.7655], ["Ge", 0.1353, 0.2012, 0.8644], ["B", 0.2763, 0.6601, 0.6848], ["O", 0.0924, 0.6323, 0.9088], ["O", 0.8746, 0.3282, 0.9034], ["O", 0.2502, 0.9105, 0.8273], ["O", 0.0767, 0.1483, 0.5591], ["B", 0.5387, 0.5518, 0.4643], ["O", 0.9022, 0.0634, 0.5861], ["O", 0.2364, 0.1989, 0.6716], ["O", 0.1122, 0.5543, 0.5673], ["O", 0.5528, 0.8074, 0.5315], ["O", 0.0798, 0.2465, 0.9097], ["B", 0.6765, 0.4235, 0.704], ["O", 0.5322, 0.539, 0.4256], ["B", 0.906, 0.8818, 0.7902], ["B", 0.6006, 0.8873, 0.5057], ["O", 0.049, 0.0468, 0.8659], ["B", 0.7667, 0.0565, 0.9223], ["O", 0.9225, 0.875, 0.0001], ["O", 0.1568, 0.6544, 0.6735], ["B", 0.9408, 0.2819, 0.5069], ["B", 0.2463, 0.8539, 0.4589], ["B", 0.2889, 0.2515, 0.6388], ["O", 0.6028, 0.3587, 0.7291], ["O", 0.2909, 0.961, 0.9652], ["O", 0.8727, 0.3399, 0.4809], ["B", 0.5424, 0.244, 0.5579], ["O", 0.1578, 0.8108, 0.4827], ["O", 0.0009, 0.5106, 0.9562], ["O", 0.5544, 0.366, 0.5505], ["O", 0.8388, 0.9583, 0.8127], ["O", 0.128, 0.4867, 0.8124], ["B", 0.8835, 0.5487, 0.9563], ["B", 0.3287, 0.2676, 0.688], ["O", 0.0219, 0.9209, 0.78], ["B", 0.0688, 0.6532, 0.7019], ["O", 0.2593, 0.2314, 0.5353], ["O", 0.3729, 0.6251, 0.6622], ["B", 0.534, 0.9225, 0.8343], ["O", 0.3255, 0.5267, 0.839], ["B", 0.0905, 0.4349, 0.7796], ["O", 0.7886, 0.4708, 0.9659], ["O", 0.1269, 0.1235, 0.9883], ["O", 0.2759, 0.7938, 0.4258], ["O", 0.137, 0.1732, 0.811], ["O", 0.7337, 0.7106, 0.4268], ["O", 0.6157, 0.6163, 0.9912], ["Ge", 0.4558, 0.4216, 0.7374], ["O", 0.9518, 0.8646, 0.8908], ["B", 0.0215, 0.6394, 0.5597], ["O", 0.7393, 0.9716, 0.5511], ["O", 0.6646, 0.748, 0.7951], ["O", 0.7882, 0.0021, 0.9567], ["Ge", 0.4635, 0.4905, 0.538], ["O", 0.0873, 0.7107, 0.9753], ["O", 0.0694, 0.2855, 0.5062], ["O", 0.2014, 0.8645, 0.9048], ["O", 0.3732, 0.3694, 0.4028], ["Ge", 0.0847, 0.7713, 0.8867], ["Ge", 0.4276, 0.9181, 0.9429], ["O", 0.7586, 0.5992, 0.7547], ["O", 0.275, 0.1229, 0.8755], ["Ge", 0.2475, 0.2226, 0.7705], ["B", 0.6724, 0.7323, 0.4599], ["Ge", 0.8794, 0.5235, 0.7308], ["O", 0.5622, 0.731, 0.7065], ["O", 0.2175, 0.5406, 0.9581], ["B", 0.2147, 0.7143, 0.7494], ["B", 0.8326, 0.9641, 0.5771], ["O", 0.1636, 0.2558, 0.4067], ["O", 0.161, 0.3552, 0.7588], ["O", 0.3131, 0.4778, 0.556], ["B", 0.9514, 0.1443, 0.5605], ["O", 0.9164, 0.6443, 0.5801], ["B", 0.5545, 0.7153, 0.8114], ["B", 0.5995, 0.7105, 0.5517], ["O", 0.8008, 0.4072, 0.7069], ["O", 0.3839, 0.3221, 0.6562], ["O", 0.4723, 0.9454, 0.7073], ["Ge", 0.2762, 0.9644, 0.8736], ["B", 0.2219, 0.5593, 0.5479], ["B", 0.8298, 0.7371, 0.5786], ["O", 0.9481, 0.2641, 0.9624], ["O", 0.8891, 0.8821, 0.4024], ["O", 0.0963, 0.6912, 0.7383], ["O", 0.4628, 0.4877, 0.4878], ["O", 0.513, 0.5981, 0.8079], ["O", 0.6422, 0.1691, 0.5543], ["B", 0.134, 0.2231, 0.5333], ["O", 0.3858, 0.1981, 0.7931], ["B", 0.1026, 0.5995, 0.9487], ["B", 0.3744, 0.0301, 0.4443], ["O", 0.3963, 0.4378, 0.7829], ["B", 0.8954, 0.3387, 0.4406], ["O", 0.9622, 0.4503, 0.4283], ["O", 0.2479, 0.7503, 0.7841], ["B", 0.9552, 0.9893, 0.8838], ["Ge", 0.8348, 0.2786, 0.7897], ["B", 0.2217, 0.4496, 0.8368], ["B", 0.1455, 0.7266, 0.5106], ["B", 0.577, 0.1279, 0.9465], ["O", 0.3059, 0.6913, 0.7223], ["B", 0.7632, 0.7052, 0.7756], ["O", 0.4266, 0.9367, 0.8938], ["O", 0.1117, 0.7411, 0.8377], ["O", 0.0795, 0.0534, 0.4141], ["O", 0.7785, 0.3301, 0.4198], ["O", 0.5312, 0.0231, 0.9629], ["B", 0.5121, 0.8408, 0.707], ["Ge", 0.0519, 0.0783, 0.7772], ["B", 0.4562, 0.1428, 0.8201], ["O", 0.1782, 0.0992, 0.746], ["B", 0.9712, 0.2831, 0.924], ["O", 0.4374, 0.1929, 0.5718], ["B", 0.6536, 0.0564, 0.5391], ["O", 0.2169, 0.3454, 0.8564], ["Ge", 0.4964, 0.5865, 0.6932], ["O", 0.4648, 0.9723, 0.4239], ["O", 0.8496, 0.0559, 0.8933], ["O", 0.3731, 0.3805, 0.9868], ["B", 0.0675, 0.1805, 0.4189], ["O", 0.3571, 0.2886, 0.7253], ["O", 0.6603, 0.1212, 0.9171], ["O", 0.8847, 0.2147, 0.5358], ["O", 0.9565, 0.6044, 0.6949], ["O", 0.4697, 0.7744, 0.9594], ["O", 0.3004, 0.9632, 0.4679], ["O", 0.718, 0.1311, 0.8234], ["O", 0.3532, 0.1536, 0.4398], ["O", 0.5464, 0.2384, 0.9615], ["O", 0.9207, 0.2852, 0.8375], ["O", 0.7165, 0.7093, 0.5653], ["O", 0.5809, 0.0121, 0.5102], ["O", 0.7137, 0.3117, 0.8603], ["B", 0.4113, 0.5255, 0.8113], ["O", 0.2527, 0.2395, 0.603], ["O", 0.863, 0.8513, 0.5916], ["O", 0.6522, 0.9364, 0.8471], ["B", 0.317, 0.2234, 0.5697], ["O", 0.524, 0.6156, 0.5617], ["O", 0.2399, 0.6475, 0.5199], ["B", 0.7359, 0.0068, 0.8284], ["O", 0.6182, 0.6368, 0.4792], ["O", 0.0367, 0.7217, 0.5301], ["B", 0.6494, 0.2193, 0.8443], ["O", 0.6635, 0.8492, 0.4737], ["O", 0.1192, 0.6217, 0.4035], ["O", 0.9747, 0.4624, 0.7657], ["O", 0.5259, 0.2189, 0.8429], ["B", 0.199, 0.8009, 0.817], ["O", 0.8698, 0.772, 0.7754], ["O", 0.6316, 0.1326, 0.4011], ["O", 0.4648, 0.0178, 0.8208], ["O", 0.8578, 0.6761, 0.9562], ["O", 0.6305, 0.5086, 0.678], ["B", 0.8408, 0.3081, 0.8667], ["O", 0.4893, 0.805, 0.829]]}, "definitions": "The barrier for holes is the channel's valence edge less the insulator's, and that for electrons is the insulator's conduction edge less the channel's. By our own rule, the glass's valence edge passes over one filled level for every 20 anions, which in oxides usually puts it 0.2 to 0.7 eV under the highest, and with nitrogen can put it further. Its conduction edge passes over up to as many empty levels that are spread over fewer than ten atoms.", "notes_on_the_results": {"why_null": "Most of this design's stacks have no gap, so charge can cross their interfaces and pin the line-up. The mean barriers are left null, as are those of each stack with no gap."}, "run_times": ["r²SCAN and HSE06 on the channel's crystal in our DFT code (8 atoms): 26 s on 16 vCPUs (Intel Xeon).", "melt, quench and vibrations of the glass with PET-MAD, 6 runs (130 atoms): 2,185 to 4,788 s each on 4 vCPUs (AMD EPYC, Intel Xeon).", "r²SCAN relaxation of the glass in our DFT code, 6 runs (130 atoms): 280 to 979 s each on 16 vCPUs (AMD EPYC, Intel Xeon).", "levels of the glass in our DFT code, once with HSE06 and twice with dielectric-dependent PBE0, 6 runs (130 atoms): 328 to 1,250 s each on 16 vCPUs (AMD EPYC, Intel Xeon).", "melt and quench of the insulator on the channel with PET-MAD, 10 runs (247 atoms): 1,044 to 1,626 s each on 16 vCPUs (AMD EPYC).", "r²SCAN relaxation of the stack in our DFT code, 10 runs (247 atoms): 166 to 711 s each on 16 vCPUs (AMD EPYC, Intel Xeon)."]}